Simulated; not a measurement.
{"formula": "NaTl2", "space_group": "I4/mmm", "property": "orbital make-up of the electronic states", "method": {"name": "r²SCAN, with Löwdin's projections of the states", "program": "our DFT code", "known_error": "In our tests on 61 crystals, our DFT code and VASP agreed within 0.05 eV on a centre and 1 point on a share nine times in ten, but another choice of orbitals often changes a share by 10 to 60% of itself, and typically moves a centre by 0.1 eV, or by 0.3 for an early metal's d and 0.7 for a metal's p."}, "notes": ["Our DFT code projects the states on free atoms' orbitals, made orthogonal by Löwdin's method, and our own script averages over energy, so counts and shares are approximate.", "A shell's centre is the mean energy of the middle 80% of its filled states, over all its element's atoms, and its marks are the means around their 10% and 90% points. Its count includes its share of the bonds, so a formally empty shell has one too.", "Energies are from the Fermi level, and states are counted down to −17 eV. A shell may have gaps between its marks, so its centre is a mean and needn't be a level. Weight in a distant band can pull a mark far out, and the centre too.", "Densities of states are of both spins, and are converged to about 5%, except beside narrow peaks and in dips. Those at the Fermi level are averaged over about 0.1 eV, so beside a steep edge they take in its tail.", "The rest of the states lies in shells that aren't named, such as most elements' outer s, or in no orbital, as between the atoms. Most metals' empty p shells aren't projected on, so their neighbours' counts and shares take in part of that weight.", "These states are calculated without spin–orbit coupling, which would split Tl 6p."], "values": {"filled_shells": {"Tl 6s": {"electrons_per_atom": 1.6, "centre_eV": -5.96, "lower_mark_eV": -8.6, "upper_mark_eV": -2.9}, "Tl 6p": {"electrons_per_atom": 1.8, "centre_eV": -2.4, "lower_mark_eV": -7.6, "upper_mark_eV": -0.4}}, "states_at_the_fermi_level_per_eV_per_atom": 0.34, "mean_states_per_eV_per_atom_in_ranges_from_the_fermi_level": {"−1.5 to 0 eV": 0.51, "−0.3 to 0 eV": 0.36, "0 to 0.3 eV": 0.29, "0 to 1.5 eV": 0.38}, "shares_at_the_fermi_level_percent": {"Tl 6p": 78, "Tl 6s": 16, "the rest": 5}, "states_at_the_fermi_level_per_eV_per_atom_of_its_element": {"Tl 6s": 0.083, "Tl 6p": 0.4}}, "structure": {"cell": {"a": 3.61, "c": 12.874}, "sites": [["Na", "2a", 0, 0, 0], ["Tl", "4e", 0, 0, 0.3325]], "relaxed_in": "r²SCAN", "starting_structure": "a calculated one from the Open Quantum Materials Database"}, "ground_state": {"method": "r²SCAN", "program": "our DFT code", "energy_above_hull_meV_per_atom": 0, "magnetic_order": "none"}, "notes_on_the_results": {"notes": ["Within 1.5 eV of the Fermi level the density of states, per eV and atom and averaged over about 0.1 eV, is highest (0.66) at −1.15 eV. It stays above half of that from −1.68 to +0.03 eV, which reaches beyond those 1.5 eV. Within 1.5 eV of the Fermi level it is lowest (0.28) at +0.20 eV."]}, "run_times": {"this_property": ["Our DFT code, r²SCAN single point with density of states (3 atoms, 10×10×10 k-mesh, 19×19×19 k-mesh for the density of states): 29 s on 4 vCPUs (Intel Xeon)."]}}